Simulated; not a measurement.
{"material": "amorphous Hf₀.₉Er₀.₁O₁.₉₅ on 4H-SiC", "family": "amorphous insulators on GaN and silicon carbide", "design": {"channel": "4H-SiC", "host": "Hf", "guest": "Er", "share": 0.1, "nitrogen": 0}, "what": "band alignment of amorphous Hf₀.₉Er₀.₁O₁.₉₅ on 4H-SiC(0001)", "method": "The line-up is the mean of 10 stacks in r²SCAN, and the insulator's edges are the median of 5 vibrating cells in dielectric-dependent PBE0. All were quenched with the learned potential PET-MAD. The channel's edges are HSE06's, with spin–orbit coupling. The code is our DFT code, but for the channel's lattice and spin–orbit shift and the permittivity, which are VASP's. The interfaces are abrupt, with no interlayer. A stack has a gap if r²SCAN gives it over 0.3 eV at its one k-point. The others are averaged in, and the barriers are unsound if they are the majority. VASP is version 6.6.1, in our patched build r9 for the channel, and its unpatched build for the permittivity. Stacks and cells of the glass are tested by their structures, with limits of our own, and those that fail are left out of the means. A stack fails if no chain of bonds leads through its insulator, if it holds a molecule of N₂, or if it partly crystallised. A cell of the glass fails for either of the last two reasons, and also counts as partly crystallised if neighbouring cations' bond-order vectors q₆ overlap by over 0.5 on average. One with a bond between two anions is also run in r²SCAN on 2×2×2 k-points, and fails unless it has a gap of at least 0.5 eV there. Any that fail several tests are counted under only one. The method's own check against measurements was made without these tests. In 1 of the 5 cells of the glass that count, the relaxation stopped with a force of over 0.1 eV/Å left. The largest is 0.18 eV/Å. The optical permittivity is from r²SCAN in VASP.", "check_against_measurements": {"summary": "Barriers for holes were compared with 18 photoemission values from three groups, mostly of simple oxides on GaN. A change of insulator within one group's values was 0.63 eV off, against 1.03 eV for predicting no change, but among the metal oxides alone it was hardly better than predicting no change. Barriers for electrons failed the same check (1.6 eV off, no better than no change), and oxynitrides, the interface's own dipole and the other properties are unchecked.", "properties": {"barrier for holes": {"bar": "missed, with an error in a change of 0.63 eV, where 0.5 was allowed and predicting no change gives 1.03", "least_change_taken_as_resolved": "0.65 eV"}}, "failed": {"barrier for electrons": "an error in a change of 1.63 eV, against a bar of 0.50 and 1.60 for predicting no change"}}, "known_limit": "Against 12 measured cases on GaN and SiC, ten of this method's conduction edges were within about 0.8 eV, as often high as low. MgO's was about 3 eV too low, and that of an oxide of Al and Ti 1.5 eV too high. So a change in the barrier for electrons between insulators was no better than predicting none. Where our DFT code holds a lanthanide's 4f shell in the core, it uses pslibrary's PAW files with an added f projector. That projector was set by agreement with VASP, so a repeat in VASP isn't wholly independent.", "caveats": ["The learned potential treated Er as Y. DFT has Er with its 4f shell in the core, so the edges leave out any 4f levels.", "By our own rule, a cell is partly crystallised if its cations' strongest Bragg peak is over half a perfect crystal's. Glassy ones have 0.15 to 0.4 of it, and some lie between.", "The hybrid's gaps of these glasses can miss those of real films by about 2 eV either way. Silica's is 9.9 eV against a measured 8.9 (Afanas'ev and Stesmans, 2000), and MgO's barriers on GaN are 2.3 eV for holes and 0.1 for electrons, against a measured 1.2 and 2.8 (Supardan and colleagues, 2019)."], "against_photoemission": "This very pair wasn't compared. In the check's HfO₂ on 4H-SiC, the insulator's conduction edge over the channel's valence edge is 0.23 eV above one group's measured value, and the barrier for holes is 0.57 eV above one group's measured value. This design may miss by another amount.", "percent_of_stacks_with_a_gap": 100.0, "channel_gap_ev": 3.137, "values": {"electron_barrier_ev": 0.788, "hole_barrier_ev": 2.088, "insulator_gap_ev": 6.013, "density_g_cm3": 9.025, "optical_permittivity": 4.085}, "standard_errors_of_sampling": {"electron_barrier_ev": 0.119, "hole_barrier_ev": 0.099, "insulator_gap_ev": 0.052, "density_g_cm3": 0.105, "optical_permittivity": 0.034}, "tests_of_the_structures": {"stacks": {"calculated": 10, "passed": 10}, "cells_of_the_glass": {"calculated": 6, "passed": 5, "partly_crystallised": 1}}, "definitions": "The barrier for holes is the channel's valence edge less the insulator's, and that for electrons is the insulator's conduction edge less the channel's. By our own rule, the glass's valence edge passes over one filled level for every 20 anions, which in oxides usually puts it 0.2 to 0.7 eV under the highest, and with nitrogen can put it further. Its conduction edge passes over up to as many empty levels that are spread over fewer than ten atoms.", "run_times": ["r²SCAN and HSE06 on the channel's crystal in our DFT code (8 atoms): 8 s on 16 vCPUs (Intel Xeon).", "melt, quench and vibrations of the glass with PET-MAD, 6 runs (103 atoms): 1,896 to 2,025 s each on 4 vCPUs (AMD EPYC).", "r²SCAN relaxation of the glass in our DFT code, 6 runs (103 atoms): 362 to 1,810 s each on 16 vCPUs (Intel Xeon).", "levels of the glass in our DFT code, once with HSE06 and twice with dielectric-dependent PBE0, 6 runs (103 atoms): 726 to 2,652 s each on 16 vCPUs (Intel Xeon).", "melt and quench of the insulator on the channel with PET-MAD, 10 runs (283 atoms): 1,172 to 6,024 s each on 16 vCPUs (AMD EPYC).", "r²SCAN relaxation of the stack in our DFT code, 10 runs (379 atoms): 247 to 1,017 s each on 16 vCPUs (Intel Xeon)."]}